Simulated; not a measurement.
{"formula": "W2FeB2", "space_group": "P4/mbm", "property": "surface energy and work function", "of": {"face": "(1 0 0)", "termination": "half a plane of Fe, with B at 0.65 Å beneath it as cut"}, "method": {"name": "r²SCAN on a slab", "program": "dft", "known_error": "In our r²SCAN tests on four faces of Fe and Ni, work functions were 0.25 to 1.0 eV too low, and Fe's mean surface energy matched measurement; other magnets' are untested."}, "notes": ["The slab was started in the crystal's magnetic order, and no other was tried at the face.", "The surface stress is rough: in our test on one face of a metal, it went from 0.8 to 1.9 N/m with the mesh and the thickness.", "The moments are sizes, for each element's outermost atoms, however deep those lie. Each is within a sphere whose radius is about 0.4 of its atom's shortest bond, so a change in that bond at the face changes the value by that alone.", "The cut leaves half of one plane on each side, and a face that ends in a whole plane can have very different values.", "The slab is bare and stoichiometric. A learned potential (PET-OMat) chose its cut and starting positions, from which r²SCAN relaxed it. A reconstruction may have been missed, and no other thickness was tried.", "The values leave out spin–orbit coupling.", "The remaining notes are on the crystal's structure and ground state.", "r²SCAN can give a metal moments that are too large, or that the real one lacks, and can choose the wrong order."], "structure": {"cell": {"a": 5.785, "c": 3.143}, "sites": [["W", "4g", 0.1781, 0.6781, 0], ["Fe", "2b", 0, 0, 0.5], ["B", "4h", 0.3883, 0.8883, 0.5]], "relaxed_in": "r²SCAN", "starting_structure": "a calculated one from the Materials Project", "slab": {"atoms": 80, "thickness_A": 11.6, "surface_cell": {"a": 8.54, "b": 8.54, "gamma": 85.2}}}, "values": {"surface_energy_J_per_m2": 3.35, "work_function_eV": 4.42, "tensile_surface_stress_averaged_over_directions_N_per_m": 3.4, "outer_atoms_move_out_from_slab_middle_A": {"Fe": -0.06}, "moment_within_spheres_of_topmost_atoms_μB": {"Fe": 2.97}, "their_moment_within_spheres_in_the_crystal_μB": {"Fe": 2.39}}, "ground_state": {"method": "r²SCAN", "program": "dft", "energy_above_hull_meV_per_atom": 0, "magnetic_order": "antiferromagnetic"}, "notes_on_the_results": {"notes": ["The cut breaks 22.0 W–B (2.33 Å), 22.0 W–Fe (2.65 Å), 16.5 W–W (2.91 to 3.01 Å), 11.0 Fe–B (2.34 Å) and 5.5 B–B (1.83 Å) bonds per nm², for the two new faces together.", "Another cut of this face gives 3.31 J/m², as the mean of its two sides."]}, "run_times": {"this_property": ["The learned potential PET-OMat, first guess at the structure, which DFT may not use (20 atoms): 8 s on 4 vCPUs (AMD EPYC).", "The learned potential PET-OMat, screening and relaxations of candidate slabs, 4 runs: from 45 s (at most 96 atoms, 1 face) to 3.0 min (at most 140 atoms, 5 faces) on 16 vCPUs (AMD EPYC), summing to 7.9 min.", "r²SCAN relaxation in a fixed cell, 5 runs (spin-polarised, cell with vacuum, 6 steps): from 2.1 min (40 atoms, 42 k-points) to 6.3 min (80 atoms, 25 k-points) on 16 vCPUs (AMD EPYC), summing to 19 min.", "r²SCAN single point, 9 runs (spin-polarised): from 48 s (20 atoms, 1,080 k-points) to 5.4 min (80 atoms, 49 k-points, cell with vacuum) on 16 vCPUs (AMD EPYC), summing to 22 min.", "Together these used 13 vCPU-hours.", "These runs were for 5 cuts of its faces together."]}}